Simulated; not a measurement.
{"formula": "La3ZnAlS7", "space_group": "P6_3", "property": "point defect", "of": {"defect": "La on Zn's site"}, "method": {"name": "HSE06 supercell at one k-point, with the atoms held where r²SCAN left them after a search in PBEsol, and corrected for its size", "program": "VASP 6.6.1, with our DFT code for the band gap and the permittivities, and pydefect 0.10.1 for the correction"}, "notes": ["Charges from +1 to −3 were calculated, in a supercell of 48 atoms whose images lie 10.3 Å apart. There, at one mean-value k-point, away from Γ, VASP relaxed 17 defect structures with PBEsol, and then, with r²SCAN, the best at each charge that the defect held. A relaxation stops, often at its first step in the second functional, once it is predicted to gain under 4 meV more in the first or 8 meV in the second, and that gain is counted. One that runs out of steps may have up to 50 meV left. The size correction (after Kumagai and Oba) uses a static permittivity of 14.9 to 16.4 by axis.", "Where La has a partly filled d or f shell, its levels are less sure, since its structures and spins come from semilocal functionals, and a hybrid too can misplace such a shell. Much of the conduction-band bottom lies on La, whose 4f levels r²SCAN misplaces, so the defect's levels are less sure than usual.", "Only the nearest neighbours are listed, so longer bonds may be left out.", "The remaining notes are on the crystal's structure and ground state.", "The gap in r²SCAN is typically 20 to 30% too narrow, by our tests."], "caution": "Some of these results are doubtful; see the notes after them.", "values": {"host_band_gap_eV": 3.31, "stable_charges": [1, 0, -1], "transition_levels": [{"charges": "+1/0", "above_valence_band_eV": 2.75, "below_conduction_band_eV": 0.56}, {"charges": "0/-1", "above_valence_band_eV": 2.78, "below_conduction_band_eV": 0.53}]}, "structure": {"cell": {"a": 10.277, "c": 6.118}, "sites": [["La", "6c", 0.1377, 0.3752, 0], ["Zn", "2a", 0, 0, 0.0635], ["Al", "2b", "1/3", "2/3", 0.4189], ["S", "2b", "1/3", "2/3", 0.7827], ["S", "6c", 0.0927, 0.2486, 0.5334], ["S", "6c", 0.1037, 0.5831, 0.2723]], "relaxed_in": "r²SCAN", "starting_structure": "a calculated one from the Materials Project"}, "ground_state": {"method": "r²SCAN", "program": "our DFT code", "energy_above_hull_meV_per_atom": 7, "magnetic_order": "none"}, "notes_on_the_results": {"notes": ["VASP then ran HSE06 on six of the defect's structures and on the perfect cell, with the atoms held. Those are the states that were stable in r²SCAN or might become so, with any other spin that lay lowest in PBEsol but that neither of the two could hold, and the hybrid hasn't tested any other charge. The valence-band top is the perfect cell's highest level, moved by r²SCAN's step from its k-point to the true top, and the gap of 3.3 eV is HSE06's by our DFT code.", "As the Fermi level rises through the gap, the defect's charge goes from +1 to 0, then −1. (+1/0) lies 2.75 eV above the valence-band top and 0.56 eV below the conduction-band bottom. (0/−1) lies 2.78 eV above the valence-band top and 0.53 eV below the conduction-band bottom.", "Counting from the valence-band top, the study from r²SCAN's energies, in the same gap, has (+1/0) at 2.67 eV; (0/−1) at 2.74 eV; (−1/−2) at 3.28 eV.", "At a charge of +1, it has 6 S at 2.75 to 2.82 Å and 2 Zn at 3.15 to 3.33 Å, where Zn had 3 S at 2.24 Å and 2 Zn at 3.06 Å, and lies 1.3 Å off the site, and 2 Zn atoms have moved 1.1 to 1.4 Å off their sites. At a charge of 0, with one unpaired electron and 60% of the atoms' spin on one Zn and one La, it has 6 S at 2.77 to 2.89 Å and 2 Zn at 3.13 to 3.24 Å, where Zn had 3 S at 2.24 Å and 2 Zn at 3.06 Å, and lies 1.1 Å off the site, and 3 Zn atoms have moved 1.0 to 1.3 Å off their sites. At a charge of −1, it has 6 S at 2.79 to 2.93 Å and 2 Zn at 2.96 to 3.27 Å, where Zn had 3 S at 2.24 Å and 2 Zn at 3.06 Å, and lies 1.1 Å off the site, and 3 Zn atoms have moved 1.2 to 1.3 Å off their sites.", "The charge 0 is stable by only 0.01 eV, which is within this method's error, so it may not be stable at all. HSE06 often makes so wide a gap too narrow, by a few tenths of an eV or, in the widest, by over 2 eV, so levels may lie further from one edge or both than is given, and one just inside the true gap may be missed.", "The remaining notes are on the crystal's structure and ground state.", "The crystal's relaxation moved far from the starting structure."], "on_the_method": {"known_error": "This sort of defect wasn't checked systematically, but donors' levels deeper than 0.1 eV were 0.3 eV from measured ones on average, and anion vacancies' 0.5 eV."}}, "run_times": {"this_property": ["Our DFT code, r²SCAN single point (24 atoms, 36 k-points): 20 s on 4 vCPUs (AMD EPYC).", "Our DFT code, HSE06 single point with band energies (24 atoms, 36 k-points, bands at 4 k-points): 4.5 min on 32 vCPUs (AMD EPYC).", "Our DFT code, r²SCAN single point with band energies (24 atoms, 45 k-points, bands at 4 k-points): 27 s on 4 vCPUs (AMD EPYC).", "Our DFT code, r²SCAN DFPT Γ-point phonons, permittivity and Born charges with their ground state (24 atoms, 45 k-points, further k-points of its own for the field's response): 2.3 min on 16 vCPUs (AMD EPYC).", "pydefect, finite-size charge corrections, 26 runs: 2 to 5 s each on 4 vCPUs (AMD EPYC), summing to 75 s.", "Its runs, timed or not, include those on the perfect crystal, and the semilocal search for the defect's structures."]}}